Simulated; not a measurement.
{"formula": "IrGe", "space_group": "Pnma", "property": "relaxed structure and ground state", "method": {"name": "r²SCAN-L", "program": "VASP 6.6.1", "in_general": "The crystal is relaxed with density functional theory in VASP, a plane-wave PAW code, using r²SCAN-L, a meta-GGA functional that takes the density's Laplacian in place of the orbitals' kinetic energy, with spin. DFT starts from a learned potential's guess (PET-MAD or PET-OMat) where that lies near the starting structure, and from the starting structure too where the guess goes far. A few collinear magnetic orders are tried wherever a moment survives, and the relaxation keeps the starting symmetry unless such an order lowers it. All this is at 0 K, for perfectly ordered crystals, without zero-point energy, spin–orbit coupling, a Hubbard U or long-range dispersion forces. VASP gives the energies, forces and stresses, and our own optimiser moves the atoms and the cell, with the stress corrected for the finite cutoff. With moments it converges badly in VASP at these settings. In our tests on 16 small magnets a tenth of its runs failed, and only four crystals had a result after four or more hours on 16 CPUs. Four elements that it doesn't take here converged in it to energies that seem too low by over 0.1 eV per atom, and a compound could do the same.", "caveats": ["In our tests this functional took one or more elements, which it isn't run on, to energies that seem too low by over 0.1 eV per atom. A compound could do the same."]}, "structure": {"cell": {"a": 5.581, "b": 3.642, "c": 6.298}, "sites": [["Ir", "4c", 0.0006, 0.25, 0.213], ["Ge", "4c", 0.1978, 0.25, 0.5814]], "relaxed_in": "r²SCAN-L", "starting_structure": "a measured one from the Crystallography Open Database", "before_relaxation": {"space_group": "Pnma", "cell": {"a": 5.611, "b": 3.49, "c": 6.281}, "sites": [["Ir", "4c", 0.01, 0.25, 0.192], ["Ge", "4c", 0.185, 0.25, 0.59]]}}, "values": {"volume_Å3_per_atom": 16.0, "density_g_per_cm3": 13.74, "formation_energy_eV_per_atom": -0.297, "band_gap_eV": 0.0, "magnetic_order": "none"}, "measured": ["Measured at an unlisted temperature: a = 5.611 Å, b = 3.490 Å and c = 6.281 Å (Wyckoff, Crystal Structures, volume 1, 1963; COD 9008933). The relaxed volume is 4.1% larger. In the measured cell, the relaxed fractional coordinates put every atom within 0.15 Å of its measured place."], "notes_on_the_results": {"notes": ["Relaxed IrGe: space group Pnma, 8 atoms in the primitive cell, 16.00 Å³ per atom, 13.74 g/cm³", "Neighbours: Ir has 6 Ge at 2.49 to 2.61 Å and 2 Ir at 2.83 Å. Ge has 6 Ir at 2.49 to 2.61 Å [distorted trigonal prism]. The shortest Ge–Ge distance is 3.04 Å.", "Formation energy: −0.297 eV per atom, from fcc Ir (space group Fm-3m) and Ge (space group Fd-3m).", "Magnetism: no moments. No lower state came from starting with parallel spins.", "Band gap (r²SCAN-L): none, so it is a metal. The density of states at the Fermi level, averaged over about 0.1 eV, is 0.54 per eV per atom."]}, "run_times": {"this_calculation": ["VASP, r²SCAN-L single point, 2 runs (8 atoms, light settings): 1.9 min (200 k-points) and 2.8 min (54 k-points, spin-polarised) on 4 vCPUs (AMD EPYC).", "VASP, r²SCAN-L single point, 2 runs (8 atoms): 2.4 min (360 k-points) and 3.4 min (200 k-points, spin-polarised, light settings) on 16 vCPUs (AMD EPYC).", "The learned potential PET-OMat, finite-difference Hessian to precondition DFT's relaxation (8 atoms): 8 s on 4 vCPUs (Intel Xeon).", "VASP, r²SCAN-L relaxation (8 atoms, 168 k-points, 5 steps): 5.9 min on 16 vCPUs (AMD EPYC).", "VASP, r²SCAN-L single point with band energies (8 atoms, 360 k-points, bands at 176 k-points): 7.1 min on 16 vCPUs (AMD EPYC).", "Together these used 5.3 vCPU-hours."]}}